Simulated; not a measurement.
{"formula": "Rb2CoS2", "space_group": "Ibam", "property": "electric field gradients and quadrupole couplings", "method": {"name": "r²SCAN+rVV10", "program": "dft", "known_error": "In our tests on 74 crystals, none a known magnet or with a U, 83 quadrupole couplings lay typically 10% from the measured ones, but small ones can be far off, and in four salts with nearly degenerate d orbitals Fe's Mössbauer splittings were mostly 1.6 to 3 times too large."}, "notes": ["The gradients are for atoms at rest. Vzz is the tensor's principal value of largest size. A coupling is the size of eQVzz/h, for the isotope's tabulated quadrupole moment Q (Stone, IAEA, INDC(NDS)-0833, 2021).", "The gradients are those of the magnetic state, whose order, uneven filling of the orbitals or slight distortion can give a site a gradient or an asymmetry that the structure's symmetry forbids. Where it makes a site's atoms differ, the largest is given. An NQR line leaves out the hyperfine field of that order, which would split it.", "The remaining notes are on the crystal's structure and ground state.", "Without a U, the gap in r²SCAN+rVV10 of a compound with moments on an open d shell can be several times too narrow.", "r²SCAN+rVV10 can choose the wrong magnetic order, or give one to a crystal that really has none."], "values": {"sites": {"Rb": {"Vzz_1e21_V_per_m2": -3.26, "asymmetry": 0.49, "isotope": "87Rb", "quadrupole_coupling_size_MHz": 10.5, "highest_NQR_line_MHz": 5.47}, "Co": {"Vzz_1e21_V_per_m2": -1.94, "asymmetry": 0.6, "Vzz_axis": "along c", "isotope": "59Co", "quadrupole_coupling_size_MHz": 19.7, "highest_NQR_line_MHz": 4.07}, "S": {"Vzz_1e21_V_per_m2": -4.07, "asymmetry": 0.01, "isotope": "33S", "quadrupole_coupling_size_MHz": 6.83, "highest_NQR_line_MHz": 3.42}}}, "structure": {"cell": {"a": 6.887, "b": 13.056, "c": 6.135}, "sites": [["Rb", "8j", 0.1609, 0.352, 0], ["Co", "4a", 0, 0, 0.25], ["S", "8j", 0.175, 0.0966, 0]], "relaxed_in": "r²SCAN+rVV10", "starting_structure": "a calculated one from the Materials Project"}, "ground_state": {"method": "r²SCAN+rVV10", "program": "dft", "energy_above_hull_meV_per_atom": 0, "magnetic_order": "antiferromagnetic"}, "notes_on_the_results": {"notes": ["By Löwdin's projections, Co's d orbitals hold 7.52 electrons, and dxy + dx²−y² − (dxz + dyz)/2 − dz² is −0.01, with z along the axis of Vzz. These counts move charge from anions to cations, so they compare only between sites with like neighbours, and to about 0.03 electron. A positive imbalance makes Vzz more positive, but uneven p orbitals, which aren't counted, often outweigh it."]}, "run_times": {"this_property": ["r²SCAN+rVV10 single point with electric field gradients (10 atoms, 147 k-points, spin-polarised): 28 s on 16 vCPUs (AMD EPYC).", "r²SCAN+rVV10 single point (10 atoms, 147 k-points, spin-polarised): 39 s on 16 vCPUs (AMD EPYC).", "Together these used 18 vCPU-minutes."]}}